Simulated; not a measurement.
{"formula": "Sr2PtGe", "space_group": "P2_1/m", "property": "optical response and colour of a metal", "method": {"name": "r²SCAN", "program": "dft", "known_error": "In our tests on 21 metals, its reflectance near 633 nm missed the measured one by 4 percentage points in the median, but by 19 to 28 in copper, TiN and AuAl₂, and in an earlier test by 38 in VN."}, "notes": ["The spectrum is that of independent particles, without local fields or spin–orbit coupling. The free electrons' damping isn't calculated, but taken as 0.1 eV. The transitions between bands are smeared by 0.1 eV, and their lifetimes, which would smooth peaks and dips, are left out.", "A reflectance is a flat surface's at normal incidence, and the colour is that of its mirror reflection in daylight. They and ε are means over polarisations. The film is free-standing and has that mean ε, and the sunlight is AM1.5G. The sphere is far smaller than the wavelength, and a value for a range is a mean over photon energy. The dip is the lowest clear local minimum from 390 to 750 nm, and its place is only rough.", "The lowest plasmon is taken as the first energy at which ε₁ rises through zero with an ε₂ under 2, or under 5 if that zero is sharp. The strongest peak of energy loss can lie far higher. Over 8 eV ε₁ often grazes zero, so the plasmon can be many eV wide, and another zero could have counted. Its energy hasn't been tested against measurement."], "values": {"unscreened_plasma_energy_of_free_electrons_eV": 1.99, "least_unscreened_plasma_energy_over_polarisations_eV": 0.86, "polarisation_of_plasmon_and_onset": "in the direction in which the crystal conducts best", "lowest_plasmon_eV": 11.16, "interband_onset_eV": null, "reflectance_percent": {"450 nm": 32, "550 nm": 39, "633 nm": 47, "650 nm": 47}, "permittivity_at_633_nm": {"ε1": 1.2, "ε2": 11}, "dip_in_reflectance": {"wavelength_nm": 450, "reflectance_percent": 32}, "interband_ε2": {"0.5 eV": 22, "0.75 eV": 12, "1 eV": 13, "1.25 eV": 28, "1.5 eV": 16, "2 eV": 11, "3 eV": 8.4, "5 eV": 5.8}, "colour_CIELAB": {"L*": 69, "a*": 6, "b*": 9, "C*": 11}, "sunlight_absorbed_by_an_opaque_piece_percent": 56, "daylight_through_a_10_nm_film_percent": 46, "width_of_hyperbolic_range_eV": 0.0, "absorption_of_a_small_sphere_in_water_um2_per_um3": {"400 to 700 nm": 20, "700 to 1350 nm": 5.8}, "mean_interband_ε2_from_800_to_2500_nm": 18}, "structure": {"cell": {"a": 5.727, "b": 4.621, "c": 8.797, "beta": 101.54}, "sites": [["Sr", "2e", 0.2117, 0.25, 0.4303], ["Sr", "2e", 0.7238, 0.25, 0.9238], ["Pt", "2e", 0.1795, 0.25, 0.7726], ["Ge", "2e", 0.6768, 0.25, 0.2704]], "relaxed_in": "r²SCAN", "starting_structure": "a calculated one from the Alexandria database"}, "ground_state": {"method": "r²SCAN", "program": "dft", "energy_above_hull_meV_per_atom": 21, "magnetic_order": "none"}, "notes_on_the_results": {"notes": ["The free electrons' plasma energy is 1.99 eV (3.1 along b, 1.2 at 24° from a and 0.9 at 35° from c). The plasmon is given for light polarised in the direction in which the crystal conducts best. That polarisation's ε₁ first rises through zero at 0.85 eV, but with an ε₂ of 18 that is too damped to count as a plasmon. The lowest zero that is sharp, or has little loss, is the plasmon at 11.16 eV.", "Up to 8 eV, the mean ε₂ of the transitions between bands has local peaks of 29 at 1.2 eV, 9.0 at 3.2 eV and 6.3 at 5.2 eV. For light polarised in the direction in which the crystal conducts best, the ε₂ of the transitions between bands is already over 1 at 0.3 eV, the lowest energy that is looked at, so no onset is given. A clear window, in which it stays under 1 just above the plasmon, is looked for only where the plasmon lies under 5 eV.", "At 633 nm, by axis, ε is −6.9 + 13i along b, −0.92 + 8.2i at 40° from c and 11 + 11i at 28° from a. Depending on the polarisation, the reflectance runs from 40 to 60%, a contrast of 20 points.", "The absorption of a small sphere of it in water has no strong, clear peak between 0.5 and 5 eV, but rises to 58 μm² per μm³ by 5 eV. The sphere's plasmon needs ε₁ near −3.5 and a small ε₂.", "From 1.27 eV to 2.73 eV, ε₁ is negative for one polarisation and positive for another, and that is the widest of several such stretches. But to count as hyperbolic it has to be larger in size than ε₂ in both, and no such range is 0.05 eV wide. Within that stretch it comes nearest at 1.56 eV, where ε is −12 + 18i along b and 6.9 + 9.2i at 30° from a."]}, "run_times": {"this_property": ["r²SCAN single point with independent-particle optics (8 atoms, 280 k-points, 93 empty bands): 50 min on 4 vCPUs (AMD EPYC)."]}}